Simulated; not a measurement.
{"formula": "CdSnAsP", "space_group": "R3m", "property": "surface energy and work function", "of": {"face": "(1 0 -1 1)", "terminations": ["half a plane of As, with Sn at 1.40 Å beneath it as cut", "half a plane of As, with Cd at 0.48 Å beneath it as cut"]}, "method": {"name": "r²SCAN+rVV10 on a slab", "program": "dft", "known_error": "In our r²SCAN tests, work functions were 0.2 eV too low on average and up to 0.7 (37 faces of 16 crystals), and five elements' mean surface energies within 21% of measurement; compounds' are untested."}, "notes": ["The surface stress is rough: in our test on one face of a metal, it went from 0.8 to 1.9 N/m with the mesh and the thickness.", "The cut leaves half of one plane on each side, and a face that ends in a whole plane can have very different values.", "The cut breaks 5.1 Sn–As (2.69 Å), 3.4 Cd–P (2.51 Å) and 1.7 Cd–As (2.76 Å) bonds per nm², for the two new faces together.", "The slab's two sides differ, so its energy and stress are their means, and any pair of numbers is in the order of the terminations.", "The slab is bare and stoichiometric. A learned potential (PET-OMat) chose its cut and starting positions, from which r²SCAN+rVV10 relaxed it, with its middle held. A reconstruction may have been missed, and no other thickness was tried.", "The values leave out spin–orbit coupling."], "caution": "Some of these results are doubtful; see the notes after them.", "structure": {"cell": {"a": 4.238, "c": 20.658}, "sites": [["Cd", "3a", 0, 0, 0], ["Sn", "3a", 0, 0, 0.4784], ["As", "3a", 0, 0, 0.8662], ["P", "3a", 0, 0, 0.3597]], "relaxed_in": "r²SCAN+rVV10", "starting_structure": "a calculated one from the Alexandria database", "slab": {"atoms": 32, "thickness_A": 14.5, "surface_cell": {"a": 4.24, "b": 13.99, "gamma": 90.0}}}, "values": {"mean_surface_energy_J_per_m2": 0.89, "work_function_eV": [5.1, 5.13], "mean_tensile_surface_stress_averaged_over_directions_N_per_m": 1.1, "outer_atoms_move_out_from_slab_middle_A": [{"As": -0.41}, {"As": 0.03}]}, "ground_state": {"method": "r²SCAN+rVV10", "program": "dft", "energy_above_hull_meV_per_atom": 48, "magnetic_order": "none"}, "notes_on_the_results": {"notes": ["Relaxing forms new As–P bonds of 2.35 Å.", "It moves As atoms by up to 1.4 Å, so the values are of a face that has rearranged, and may no longer end as it was cut.", "Another cut of this face gives 0.85 J/m², as the mean of its two sides.", "Another cut of this face gives 0.9 J/m², as the mean of its two sides.", "The remaining notes are on the crystal's structure and ground state.", "Another structure of this formula, one from OQMD in space group Cc, lies 46 meV per atom below the crystal.", "The ground state's bands, in r²SCAN+rVV10, touch or overlap only slightly, and that functional can close a real gap."]}, "run_times": {"this_property": ["The learned potential PET-OMat, first guess at the structure, which DFT may not use (4 atoms): 9 s on 4 vCPUs (AMD EPYC).", "The learned potential PET-OMat, screening and relaxations of candidate slabs, 3 runs (at most 112 atoms): from 47 s (1 face) to 3.1 min (12 faces) on 16 vCPUs, summing to 5.0 min.", "r²SCAN+rVV10 relaxation in a fixed cell, 6 runs (cell with vacuum): from 10 s (8 atoms, 81 k-points, 5 steps) to 3.4 min (40 atoms, 25 k-points, 10 steps) on 16 vCPUs, summing to 10 min.", "r²SCAN+rVV10 single point, 3 runs: from 19 s (8 atoms, 169 k-points, cell with vacuum) to 89 s (4 atoms, 1,976 k-points) on 4 vCPUs (AMD EPYC), summing to 2.6 min.", "r²SCAN+rVV10 single point, 8 runs: from 35 s (8 atoms, 936 k-points) to 2.6 min (40 atoms, 56 k-points, cell with vacuum) on 16 vCPUs (AMD EPYC), summing to 11 min.", "Together these used 7.0 vCPU-hours.", "These runs were for 6 cuts of its faces together."]}}